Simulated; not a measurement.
{"formula": "Mg4P6N12S", "space_group": "I-43m", "property": "effective masses", "method": {"name": "r²SCAN without spin–orbit coupling or phonons, as the bare bands' conductivity masses, averaged over each edge's carriers at 300 K", "program": "The DFT code and BoltzTraP2 26.3.1"}, "notes": ["The distance to the next band is the least at one k-point, among the states within 0.1 eV of the edge.", "The remaining notes are on the crystal's structure and ground state.", "The gap in r²SCAN is typically 20 to 30% too narrow, by our tests."], "caution": "Some of these results are doubtful; see the notes after them.", "values": {"electron_mass_mₑ": 0.5, "electron_density_of_states_mass_mₑ": 0.49, "effective_density_of_conduction_states_at_300_K_per_cm3": 8.6e+18, "conduction_bottom_at": "Γ", "distance_to_the_next_conduction_band_eV": 0.53, "hole_mass_mₑ": 6.0, "hole_density_of_states_mass_mₑ": 17, "effective_density_of_valence_states_at_300_K_per_cm3": 1.7e+21, "valence_top_at": "N", "distance_to_the_next_valence_band_eV": 0.0}, "structure": {"cell": {"a": 8.285}, "sites": [["Mg", "8c", 0.1712, 0.1712, 0.1712], ["P", "12d", 0.25, 0.5, 0], ["N", "24g", 0.1427, 0.1427, 0.4173], ["S", "2a", 0, 0, 0]], "relaxed_in": "r²SCAN", "starting_structure": "a measured one from the Crystallography Open Database"}, "ground_state": {"method": "r²SCAN", "program": "dft", "energy_above_hull_meV_per_atom": 0, "magnetic_order": "none"}, "notes_on_the_results": {"on_the_method": {"known_error": "We have no test on bands as narrow as its holes', whose masses depend strongly on the functional, and whose real carriers often hop as small polarons, while in our tests the electrons' masses of 12 semiconductors were 8% off HSE06's."}}, "run_times": {"this_property": ["r²SCAN single point with band energies (23 atoms, 32 k-points, bands at 16 k-points): 12 s on 4 vCPUs (AMD EPYC).", "r²SCAN single point with band energies, 4 runs (23 atoms, 32 k-points): from 18 s (bands at 92 k-points) to 48 s (bands at 320 k-points) on 16 vCPUs (AMD EPYC), summing to 2.1 min.", "BoltzTraP2, band interpolation and Boltzmann transport (23 atoms, 7 bands, 275 irreducible k-points): 7 s on 4 vCPUs (Intel Xeon).", "Together these used 36 vCPU-minutes."]}}